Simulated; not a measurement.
{"material": "amorphous Lu₀.₈B₀.₂O₁.₅ on GaN", "family": "amorphous insulators on GaN and silicon carbide", "design": {"channel": "GaN", "host": "Lu", "guest": "B", "share": 0.2, "nitrogen": 0}, "what": "one periodic stack of amorphous Lu₀.₈B₀.₂O₁.₅ and GaN(0001), with two interfaces", "formula": "Ga120Lu35B9H18N120O75", "method": "Quenched from the melt with the learned potential PET-MAD, and partly relaxed in r²SCAN with the channel's inner planes held. The barriers use this stack's line-up, HSE06 edges for the channel, and dielectric-dependent PBE0 edges for the vibrating glass. The channel is two mirrored halves, whose backs are capped with hydrogen and face each other across a gap.", "check_against_measurements": {"summary": "Barriers for holes were compared with 18 photoemission values from three groups, mostly of simple oxides on GaN. A change of insulator within one group's values was 0.63 eV off, against 1.03 eV for predicting no change, but among the metal oxides alone it was hardly better than predicting no change. Barriers for electrons failed the same check (1.6 eV off, no better than no change), and oxynitrides, the interface's own dipole and the other properties are unchecked.", "properties": {"barrier for holes": {"bar": "missed, with an error in a change of 0.63 eV, where 0.5 was allowed and predicting no change gives 1.03", "least_change_taken_as_resolved": "0.65 eV"}}, "failed": {"barrier for electrons": "an error in a change of 1.63 eV, against a bar of 0.50 and 1.60 for predicting no change"}}, "known_limit": "Against 12 measured cases on GaN and SiC, ten of this method's conduction edges were within about 0.8 eV, as often high as low. MgO's was about 3 eV too low, and that of an oxide of Al and Ti 1.5 eV too high. So a change in the barrier for electrons between insulators was no better than predicting none.", "caveats": ["By our own rule, a cell is partly crystallised if its cations' strongest Bragg peak is over half a perfect crystal's. Glassy ones have 0.15 to 0.4 of it, and some lie between.", "The hybrid's gaps of these glasses can miss those of real films by about 2 eV either way. Silica's is 9.9 eV against a measured 8.9 (Afanas'ev and Stesmans, 2000), and MgO's barriers on GaN are 2.3 eV for holes and 0.1 for electrons, against a measured 1.2 and 2.8 (Supardan and colleagues, 2019)."], "quench_ps": 13.8, "partly_crystallised": false, "strongest_bragg_peak_of_the_cations": 0.286, "barriers_ev": {"electrons": 2.037, "holes": 0.965}, "r2scan_gap_at_one_k_point_ev": 2.401, "largest_force_left_ev_angstrom": 0.135, "structure_from_learned_potential": {"lattice_angstrom": [[9.567, 5.524, 0.0], [-9.567, 5.524, 0.0], [0.0, 0.0, 45.076]], "sites_fractional": [["Ga", 0.0006, 0.4984, 0.6235], ["Ga", 0.1644, 0.8334, 0.6237], ["Ga", 0.9913, 0.9905, 0.6214], ["Ga", 0.167, 0.333, 0.6222], ["Ga", 0.3307, 0.6648, 0.6244], ["Ga", 0.3348, 0.1664, 0.6191], ["Ga", 0.5008, 0.4997, 0.6218], ["Ga", 0.6648, 0.8337, 0.6208], ["Ga", 0.4991, 0.9972, 0.623], ["Ga", 0.6655, 0.3306, 0.6196], ["Ga", 0.8347, 0.6644, 0.6209], ["Ga", 0.8359, 0.167, 0.6229], ["N", 0.1653, 0.6666, 0.6092], ["N", 0.3328, 0.9983, 0.6086], ["N", 0.1643, 0.1621, 0.6089], ["N", 0.3342, 0.5004, 0.609], ["N", 0.4952, 0.8309, 0.6081], ["N", 0.5004, 0.3326, 0.6064], ["N", 0.6667, 0.6653, 0.6079], ["N", 0.8316, 0.0009, 0.6073], ["N", 0.6655, 0.1637, 0.6085], ["N", 0.8333, 0.4954, 0.6081], ["N", 0.0005, 0.8303, 0.6071], ["N", 0.0014, 0.3343, 0.608], ["Ga", 0.1666, 0.6667, 0.5656], ["Ga", 0.3332, 0.9989, 0.5648], ["Ga", 0.1658, 0.1661, 0.5648], ["Ga", 0.3334, 0.5007, 0.5652], ["Ga", 0.4988, 0.8326, 0.565], ["Ga", 0.5002, 0.3337, 0.5636], ["Ga", 0.6667, 0.6666, 0.5646], ["Ga", 0.8331, 0.0005, 0.5644], ["Ga", 0.6666, 0.1655, 0.5648], ["Ga", 0.8342, 0.4997, 0.5645], ["Ga", 0.0008, 0.8331, 0.5644], ["Ga", 1.0, 0.3337, 0.5649], ["N", 0.0, 0.5, 0.5506], ["N", 0.1667, 0.8333, 0.5506], ["N", 0.0, 0.0, 0.5506], ["N", 0.1667, 0.3333, 0.5506], ["N", 0.3333, 0.6667, 0.5506], ["N", 0.3333, 0.1667, 0.5506], ["N", 0.5, 0.5, 0.5506], ["N", 0.6667, 0.8333, 0.5506], ["N", 0.5, 0.0, 0.5506], ["N", 0.6667, 0.3333, 0.5506], ["N", 0.8333, 0.6667, 0.5506], ["N", 0.8333, 0.1667, 0.5506], ["Ga", 0.0, 0.5, 0.5072], ["Ga", 0.1667, 0.8333, 0.5072], ["Ga", 0.0, 0.0, 0.5072], ["Ga", 0.1667, 0.3333, 0.5072], ["Ga", 0.3333, 0.6667, 0.5072], ["Ga", 0.3333, 0.1667, 0.5072], ["Ga", 0.5, 0.5, 0.5072], ["Ga", 0.6667, 0.8333, 0.5072], ["Ga", 0.5, 0.0, 0.5072], ["Ga", 0.6667, 0.3333, 0.5072], ["Ga", 0.8333, 0.6667, 0.5072], ["Ga", 0.8333, 0.1667, 0.5072], ["N", 0.1667, 0.6667, 0.493], ["N", 0.3333, 1.0, 0.493], ["N", 0.1667, 0.1667, 0.493], ["N", 0.3333, 0.5, 0.493], ["N", 0.5, 0.8333, 0.493], ["N", 0.5, 0.3333, 0.493], ["N", 0.6667, 0.6667, 0.493], ["N", 0.8333, 1.0, 0.493], ["N", 0.6667, 0.1667, 0.493], ["N", 0.8333, 0.5, 0.493], ["N", 0.0, 0.8333, 0.493], ["N", 1.0, 0.3333, 0.493], ["Ga", 0.1667, 0.6667, 0.4496], ["Ga", 0.3333, 1.0, 0.4496], ["Ga", 0.1667, 0.1667, 0.4496], ["Ga", 0.3333, 0.5, 0.4496], ["Ga", 0.5, 0.8333, 0.4496], ["Ga", 0.5, 0.3333, 0.4496], ["Ga", 0.6667, 0.6667, 0.4496], ["Ga", 0.8333, 1.0, 0.4496], ["Ga", 0.6667, 0.1667, 0.4496], ["Ga", 0.8333, 0.5, 0.4496], ["Ga", 0.0, 0.8333, 0.4496], ["Ga", 1.0, 0.3333, 0.4496], ["N", 0.0, 0.5, 0.4354], ["N", 0.1667, 0.8333, 0.4354], ["N", 0.0, 0.0, 0.4354], ["N", 0.1667, 0.3333, 0.4354], ["N", 0.3333, 0.6667, 0.4354], ["N", 0.3333, 0.1667, 0.4354], ["N", 0.5, 0.5, 0.4354], ["N", 0.6667, 0.8333, 0.4354], ["N", 0.5, 0.0, 0.4354], ["N", 0.6667, 0.3333, 0.4354], ["N", 0.8333, 0.6667, 0.4354], ["N", 0.8333, 0.1667, 0.4354], ["Ga", 0.0, 0.5, 0.392], ["Ga", 0.1667, 0.8333, 0.392], ["Ga", 0.0, 0.0, 0.392], ["Ga", 0.1667, 0.3333, 0.392], ["Ga", 0.3333, 0.6667, 0.392], ["Ga", 0.3333, 0.1667, 0.392], ["Ga", 0.5, 0.5, 0.392], ["Ga", 0.6667, 0.8333, 0.392], ["Ga", 0.5, 0.0, 0.392], ["Ga", 0.6667, 0.3333, 0.392], ["Ga", 0.8333, 0.6667, 0.392], ["Ga", 0.8333, 0.1667, 0.392], ["N", 0.1667, 0.6667, 0.3778], ["N", 0.3333, 1.0, 0.3778], ["N", 0.1667, 0.1667, 0.3778], ["N", 0.3333, 0.5, 0.3778], ["N", 0.5, 0.8333, 0.3778], ["N", 0.5, 0.3333, 0.3778], ["N", 0.6667, 0.6667, 0.3778], ["N", 0.8333, 1.0, 0.3778], ["N", 0.6667, 0.1667, 0.3778], ["N", 0.8333, 0.5, 0.3778], ["N", 0.0, 0.8333, 0.3778], ["N", 1.0, 0.3333, 0.3778], ["H", 0.3333, 1.0, 0.3552], ["H", 0.1667, 0.1667, 0.3552], ["H", 0.3333, 0.5, 0.3552], ["H", 0.5, 0.8333, 0.3552], ["H", 0.6667, 0.6667, 0.3552], ["H", 0.6667, 0.1667, 0.3552], ["H", 0.8333, 0.5, 0.3552], ["H", 0.0, 0.8333, 0.3552], ["H", 1.0, 0.3333, 0.3552], ["Ga", 0.0003, 0.5056, 0.9984], ["Ga", 0.1687, 0.8374, 0.9998], ["Ga", 0.0005, 0.0018, 0.0024], ["Ga", 0.1698, 0.3292, 0.9989], ["Ga", 0.3365, 0.662, 0.0021], ["Ga", 0.3394, 0.1674, 0.9972], ["Ga", 0.4987, 0.4962, 0.0017], ["Ga", 0.667, 0.8359, 0.0022], ["Ga", 0.5024, 0.0019, 0.9998], ["Ga", 0.6696, 0.3352, 0.0006], ["Ga", 0.8307, 0.6666, 0.0008], ["Ga", 0.8342, 0.1699, 0.004], ["N", 0.1707, 0.6702, 0.0129], ["N", 0.3353, 0.0009, 0.0137], ["N", 0.1702, 0.1649, 0.0137], ["N", 0.3308, 0.4937, 0.0153], ["N", 0.4999, 0.8341, 0.0148], ["N", 0.5019, 0.3326, 0.0145], ["N", 0.6643, 0.6677, 0.0146], ["N", 0.8344, 0.0018, 0.0165], ["N", 0.6672, 0.1678, 0.0152], ["N", 0.8356, 0.503, 0.0148], ["N", 0.9998, 0.8337, 0.0141], ["N", 0.0046, 0.3375, 0.0132], ["Ga", 0.1669, 0.6672, 0.0571], ["Ga", 0.3336, 0.0006, 0.0571], ["Ga", 0.1682, 0.1671, 0.0573], ["Ga", 0.3328, 0.4987, 0.0582], ["Ga", 0.5001, 0.834, 0.058], ["Ga", 0.4999, 0.3326, 0.0575], ["Ga", 0.6664, 0.6666, 0.058], ["Ga", 0.8336, 0.0, 0.059], ["Ga", 0.6661, 0.1668, 0.0582], ["Ga", 0.8338, 0.5001, 0.0577], ["Ga", 0.0001, 0.8331, 0.0577], ["Ga", 0.0019, 0.3351, 0.0573], ["N", 0.0, 0.5, 0.0718], ["N", 0.1667, 0.8333, 0.0718], ["N", 0.0, 0.0, 0.0718], ["N", 0.1667, 0.3333, 0.0718], ["N", 0.3333, 0.6667, 0.0718], ["N", 0.3333, 0.1667, 0.0718], ["N", 0.5, 0.5, 0.0718], ["N", 0.6667, 0.8333, 0.0718], ["N", 0.5, 0.0, 0.0718], ["N", 0.6667, 0.3333, 0.0718], ["N", 0.8333, 0.6667, 0.0718], ["N", 0.8333, 0.1667, 0.0718], ["Ga", 0.0, 0.5, 0.1152], ["Ga", 0.1667, 0.8333, 0.1152], ["Ga", 0.0, 0.0, 0.1152], ["Ga", 0.1667, 0.3333, 0.1152], ["Ga", 0.3333, 0.6667, 0.1152], ["Ga", 0.3333, 0.1667, 0.1152], ["Ga", 0.5, 0.5, 0.1152], ["Ga", 0.6667, 0.8333, 0.1152], ["Ga", 0.5, 0.0, 0.1152], ["Ga", 0.6667, 0.3333, 0.1152], ["Ga", 0.8333, 0.6667, 0.1152], ["Ga", 0.8333, 0.1667, 0.1152], ["N", 0.1667, 0.6667, 0.1294], ["N", 0.3333, 1.0, 0.1294], ["N", 0.1667, 0.1667, 0.1294], ["N", 0.3333, 0.5, 0.1294], ["N", 0.5, 0.8333, 0.1294], ["N", 0.5, 0.3333, 0.1294], ["N", 0.6667, 0.6667, 0.1294], ["N", 0.8333, 1.0, 0.1294], ["N", 0.6667, 0.1667, 0.1294], ["N", 0.8333, 0.5, 0.1294], ["N", 0.0, 0.8333, 0.1294], ["N", 1.0, 0.3333, 0.1294], ["Ga", 0.1667, 0.6667, 0.1729], ["Ga", 0.3333, 1.0, 0.1729], ["Ga", 0.1667, 0.1667, 0.1729], ["Ga", 0.3333, 0.5, 0.1729], ["Ga", 0.5, 0.8333, 0.1729], ["Ga", 0.5, 0.3333, 0.1729], ["Ga", 0.6667, 0.6667, 0.1729], ["Ga", 0.8333, 1.0, 0.1729], ["Ga", 0.6667, 0.1667, 0.1729], ["Ga", 0.8333, 0.5, 0.1729], ["Ga", 0.0, 0.8333, 0.1729], ["Ga", 1.0, 0.3333, 0.1729], ["N", 0.0, 0.5, 0.1871], ["N", 0.1667, 0.8333, 0.1871], ["N", 0.0, 0.0, 0.1871], ["N", 0.1667, 0.3333, 0.1871], ["N", 0.3333, 0.6667, 0.1871], ["N", 0.3333, 0.1667, 0.1871], ["N", 0.5, 0.5, 0.1871], ["N", 0.6667, 0.8333, 0.1871], ["N", 0.5, 0.0, 0.1871], ["N", 0.6667, 0.3333, 0.1871], ["N", 0.8333, 0.6667, 0.1871], ["N", 0.8333, 0.1667, 0.1871], ["Ga", 0.0, 0.5, 0.2305], ["Ga", 0.1667, 0.8333, 0.2305], ["Ga", 0.0, 0.0, 0.2305], ["Ga", 0.1667, 0.3333, 0.2305], ["Ga", 0.3333, 0.6667, 0.2305], ["Ga", 0.3333, 0.1667, 0.2305], ["Ga", 0.5, 0.5, 0.2305], ["Ga", 0.6667, 0.8333, 0.2305], ["Ga", 0.5, 0.0, 0.2305], ["Ga", 0.6667, 0.3333, 0.2305], ["Ga", 0.8333, 0.6667, 0.2305], ["Ga", 0.8333, 0.1667, 0.2305], ["N", 0.1667, 0.6667, 0.2447], ["N", 0.3333, 1.0, 0.2447], ["N", 0.1667, 0.1667, 0.2447], ["N", 0.3333, 0.5, 0.2447], ["N", 0.5, 0.8333, 0.2447], ["N", 0.5, 0.3333, 0.2447], ["N", 0.6667, 0.6667, 0.2447], ["N", 0.8333, 1.0, 0.2447], ["N", 0.6667, 0.1667, 0.2447], ["N", 0.8333, 0.5, 0.2447], ["N", 0.0, 0.8333, 0.2447], ["N", 1.0, 0.3333, 0.2447], ["H", 0.3333, 1.0, 0.2673], ["H", 0.1667, 0.1667, 0.2673], ["H", 0.3333, 0.5, 0.2673], ["H", 0.5, 0.8333, 0.2673], ["H", 0.6667, 0.6667, 0.2673], ["H", 0.6667, 0.1667, 0.2673], ["H", 0.8333, 0.5, 0.2673], ["H", 0.0, 0.8333, 0.2673], ["H", 1.0, 0.3333, 0.2673], ["O", 0.6027, 0.7471, 0.7179], ["O", 0.8376, 0.1911, 0.663], ["O", 0.2173, 0.8359, 0.8579], ["O", 0.0003, 0.3885, 0.8026], ["O", 0.8433, 0.6581, 0.661], ["O", 0.0279, 0.8746, 0.7797], ["O", 0.3461, 0.9196, 0.7958], ["O", 0.1705, 0.3134, 0.9575], ["O", 0.3777, 0.737, 0.8875], ["Lu", 0.1739, 0.0118, 0.8661], ["B", 0.4208, 0.4917, 0.8169], ["O", 0.9727, 0.9653, 0.6616], ["Lu", 0.252, 0.2251, 0.9262], ["O", 0.3933, 0.1213, 0.8743], ["O", 0.1651, 0.9834, 0.9157], ["B", 0.4692, 0.6028, 0.9495], ["O", 0.9418, 0.234, 0.8516], ["Lu", 0.7255, 0.4997, 0.9306], ["Lu", 0.0117, 0.3277, 0.6918], ["O", 0.0018, 0.5035, 0.6652], ["O", 0.1787, 0.8511, 0.665], ["O", 0.2455, 0.0411, 0.8188], ["B", 0.0709, 0.5123, 0.8176], ["Lu", 0.542, 0.0539, 0.7586], ["Lu", 0.7319, 0.9141, 0.7469], ["O", 0.1464, 0.8642, 0.9593], ["O", 0.3377, 0.8413, 0.7157], ["O", 0.8392, 0.337, 0.7146], ["O", 0.4389, 0.5629, 0.7904], ["Lu", 0.9475, 0.8355, 0.9326], ["O", 0.1659, 0.6314, 0.8019], ["Lu", 0.8899, 0.7001, 0.7508], ["O", 0.6464, 0.0132, 0.7206], ["Lu", 0.8596, 0.8692, 0.8075], ["Lu", 0.5564, 0.5796, 0.7478], ["O", 0.7314, 0.5969, 0.7171], ["O", 0.2043, 0.2739, 0.7636], ["O", 0.4955, 0.5034, 0.9603], ["Lu", 0.8267, 0.1693, 0.8106], ["O", 0.519, 0.0071, 0.9596], ["O", 0.9336, 0.6494, 0.9032], ["O", 0.0503, 0.5256, 0.8476], ["Lu", 0.9445, 0.428, 0.757], ["O", 0.1561, 0.3149, 0.6625], ["O", 0.3855, 0.6517, 0.9626], ["Lu", 0.1361, 0.1333, 0.6824], ["O", 0.6728, 0.3223, 0.8994], ["O", 0.0018, 0.5092, 0.9582], ["O", 0.5297, 0.6719, 0.9243], ["Lu", 0.4786, 0.8364, 0.9308], ["O", 0.3721, 0.2011, 0.6629], ["B", 0.3466, 0.0445, 0.8013], ["O", 0.4802, 0.4145, 0.8251], ["O", 0.9003, 0.8841, 0.7265], ["Lu", 0.5018, 0.8214, 0.6903], ["O", 0.8162, 0.6705, 0.9605], ["Lu", 0.8585, 0.0623, 0.8837], ["Lu", 0.0577, 0.0613, 0.7511], ["Lu", 0.4444, 0.9552, 0.8688], ["O", 0.5023, 0.003, 0.6646], ["O", 0.3555, 0.4231, 0.7281], ["O", 0.7682, 0.9705, 0.8381], ["O", 0.3524, 0.3747, 0.8892], ["Lu", 0.3951, 0.731, 0.8007], ["O", 0.8524, 0.8686, 0.8962], ["Lu", 0.1573, 0.3541, 0.8648], ["O", 0.5626, 0.882, 0.7752], ["O", 0.3361, 0.5154, 0.8374], ["O", 0.3524, 0.1751, 0.9574], ["O", 0.9786, 0.8361, 0.8406], ["Lu", 0.164, 0.6841, 0.6907], ["O", 0.7006, 0.8917, 0.9611], ["Lu", 0.3407, 0.0104, 0.6936], ["O", 0.0155, 0.1598, 0.7138], ["Lu", 0.1556, 0.6694, 0.8899], ["O", 0.1382, 0.4282, 0.7363], ["O", 0.5831, 0.4163, 0.7629], ["O", 0.8388, 0.143, 0.9612], ["Lu", 0.471, 0.6012, 0.8803], ["O", 0.732, 0.7378, 0.7743], ["B", 0.2184, 0.9152, 0.9331], ["O", 0.323, 0.669, 0.6653], ["B", 0.8278, 0.011, 0.9601], ["O", 0.0921, 0.15, 0.8851], ["B", 0.2283, 0.3771, 0.7428], ["O", 0.6856, 0.3359, 0.9604], ["O", 0.5062, 0.4544, 0.6617], ["Lu", 0.0266, 0.3611, 0.9373], ["O", 0.6285, 0.5416, 0.8929], ["Lu", 0.3961, 0.2541, 0.7475], ["O", 0.6266, 0.3248, 0.6641], ["O", 0.864, 0.2404, 0.9068], ["B", 0.5, 0.3306, 0.6641], ["Lu", 0.8127, 0.6799, 0.8686], ["O", 0.951, 0.0045, 0.9604], ["O", 0.6563, 0.8294, 0.6608], ["Lu", 0.6735, 0.1675, 0.6908], ["Lu", 0.8204, 0.5042, 0.6915], ["O", 0.647, 0.7299, 0.8465], ["O", 0.8913, 0.0447, 0.7814], ["O", 0.9977, 0.6157, 0.7236], ["O", 0.2229, 0.08, 0.7204], ["Lu", 0.8327, 0.3536, 0.8665], ["O", 0.6151, 0.9992, 0.8994], ["O", 0.6829, 0.2147, 0.8353], ["O", 0.443, 0.1586, 0.7856], ["O", 0.7379, 0.2335, 0.7743], ["O", 0.2944, 0.8648, 0.9199], ["Lu", 0.6687, 0.1742, 0.9315], ["Lu", 0.5296, 0.3439, 0.8682], ["Lu", 0.7909, 0.7863, 0.6868], ["O", 0.8723, 0.544, 0.7824], ["O", 0.505, 0.1641, 0.7216], ["O", 0.1423, 0.4701, 0.8997], ["Lu", 0.6732, 0.3777, 0.8009], ["B", 0.6412, 0.849, 0.8413], ["O", 0.5194, 0.8498, 0.8376], ["Lu", 0.1213, 0.8013, 0.8129], ["O", 0.7483, 0.4804, 0.8453]]}, "structure_after_r2scan": {"lattice_angstrom": [[9.567, 5.524, 0.0], [-9.567, 5.524, 0.0], [0.0, 0.0, 45.076]], "sites_fractional": [["Ga", 0.0003, 0.5005, 0.6236], ["Ga", 0.1637, 0.8345, 0.6238], ["Ga", 0.9909, 0.9923, 0.6211], ["Ga", 0.166, 0.3346, 0.6224], ["Ga", 0.3306, 0.6669, 0.6244], ["Ga", 0.3337, 0.1678, 0.6194], ["Ga", 0.5001, 0.5019, 0.6217], ["Ga", 0.664, 0.8358, 0.6206], ["Ga", 0.4983, 0.9994, 0.623], ["Ga", 0.6648, 0.3326, 0.6198], ["Ga", 0.8339, 0.6666, 0.6207], ["Ga", 0.8347, 0.169, 0.6229], ["N", 0.165, 0.6681, 0.6091], ["N", 0.3321, 0.9999, 0.6085], ["N", 0.1639, 0.1641, 0.6087], ["N", 0.3335, 0.5019, 0.6089], ["N", 0.4946, 0.8329, 0.608], ["N", 0.4997, 0.3343, 0.6064], ["N", 0.6657, 0.6671, 0.6077], ["N", 0.8312, 0.0029, 0.6072], ["N", 0.6648, 0.1659, 0.6084], ["N", 0.8326, 0.4971, 0.6081], ["N", 0.0004, 0.832, 0.607], ["N", 0.0006, 0.336, 0.608], ["Ga", 0.1666, 0.6669, 0.5657], ["Ga", 0.3331, 0.999, 0.565], ["Ga", 0.1658, 0.1664, 0.5649], ["Ga", 0.3333, 0.5009, 0.5654], ["Ga", 0.4985, 0.8329, 0.5651], ["Ga", 0.5002, 0.3339, 0.5637], ["Ga", 0.6665, 0.6667, 0.5647], ["Ga", 0.8331, 0.0009, 0.5645], ["Ga", 0.6665, 0.1659, 0.565], ["Ga", 0.8342, 0.4998, 0.5647], ["Ga", 0.0009, 0.8333, 0.5645], ["Ga", 0.9999, 0.334, 0.5651], ["N", 0.0, 0.5, 0.5506], ["N", 0.1667, 0.8333, 0.5506], ["N", 0.0, 0.0, 0.5506], ["N", 0.1667, 0.3333, 0.5506], ["N", 0.3333, 0.6667, 0.5506], ["N", 0.3333, 0.1667, 0.5506], ["N", 0.5, 0.5, 0.5506], ["N", 0.6667, 0.8333, 0.5506], ["N", 0.5, 0.0, 0.5506], ["N", 0.6667, 0.3333, 0.5506], ["N", 0.8333, 0.6667, 0.5506], ["N", 0.8333, 0.1667, 0.5506], ["Ga", 0.0, 0.5, 0.5072], ["Ga", 0.1667, 0.8333, 0.5072], ["Ga", 0.0, 0.0, 0.5072], ["Ga", 0.1667, 0.3333, 0.5072], ["Ga", 0.3333, 0.6667, 0.5072], ["Ga", 0.3333, 0.1667, 0.5072], ["Ga", 0.5, 0.5, 0.5072], ["Ga", 0.6667, 0.8333, 0.5072], ["Ga", 0.5, 0.0, 0.5072], ["Ga", 0.6667, 0.3333, 0.5072], ["Ga", 0.8333, 0.6667, 0.5072], ["Ga", 0.8333, 0.1667, 0.5072], ["N", 0.1667, 0.6667, 0.493], ["N", 0.3333, 1.0, 0.493], ["N", 0.1667, 0.1667, 0.493], ["N", 0.3333, 0.5, 0.493], ["N", 0.5, 0.8333, 0.493], ["N", 0.5, 0.3333, 0.493], ["N", 0.6667, 0.6667, 0.493], ["N", 0.8333, 1.0, 0.493], ["N", 0.6667, 0.1667, 0.493], ["N", 0.8333, 0.5, 0.493], ["N", 0.0, 0.8333, 0.493], ["N", 1.0, 0.3333, 0.493], ["Ga", 0.1667, 0.6667, 0.4496], ["Ga", 0.3333, 1.0, 0.4496], ["Ga", 0.1667, 0.1667, 0.4496], ["Ga", 0.3333, 0.5, 0.4496], ["Ga", 0.5, 0.8333, 0.4496], ["Ga", 0.5, 0.3333, 0.4496], ["Ga", 0.6667, 0.6667, 0.4496], ["Ga", 0.8333, 1.0, 0.4496], ["Ga", 0.6667, 0.1667, 0.4496], ["Ga", 0.8333, 0.5, 0.4496], ["Ga", 0.0, 0.8333, 0.4496], ["Ga", 1.0, 0.3333, 0.4496], ["N", 0.0, 0.5, 0.4354], ["N", 0.1667, 0.8333, 0.4354], ["N", 0.0, 0.0, 0.4354], ["N", 0.1667, 0.3333, 0.4354], ["N", 0.3333, 0.6667, 0.4354], ["N", 0.3333, 0.1667, 0.4354], ["N", 0.5, 0.5, 0.4354], ["N", 0.6667, 0.8333, 0.4354], ["N", 0.5, 0.0, 0.4354], ["N", 0.6667, 0.3333, 0.4354], ["N", 0.8333, 0.6667, 0.4354], ["N", 0.8333, 0.1667, 0.4354], ["Ga", 0.0, 0.5, 0.392], ["Ga", 0.1667, 0.8333, 0.392], ["Ga", 0.0, 0.0, 0.392], ["Ga", 0.1667, 0.3333, 0.392], ["Ga", 0.3333, 0.6667, 0.392], ["Ga", 0.3333, 0.1667, 0.392], ["Ga", 0.5, 0.5, 0.392], ["Ga", 0.6667, 0.8333, 0.392], ["Ga", 0.5, 0.0, 0.392], ["Ga", 0.6667, 0.3333, 0.392], ["Ga", 0.8333, 0.6667, 0.392], ["Ga", 0.8333, 0.1667, 0.392], ["N", 0.1667, 0.6667, 0.3778], ["N", 0.3333, 1.0, 0.3778], ["N", 0.1667, 0.1667, 0.3778], ["N", 0.3333, 0.5, 0.3778], ["N", 0.5, 0.8333, 0.3778], ["N", 0.5, 0.3333, 0.3778], ["N", 0.6667, 0.6667, 0.3778], ["N", 0.8333, 1.0, 0.3778], ["N", 0.6667, 0.1667, 0.3778], ["N", 0.8333, 0.5, 0.3778], ["N", 0.0, 0.8333, 0.3778], ["N", 1.0, 0.3333, 0.3778], ["H", 0.3333, 1.0, 0.3552], ["H", 0.1667, 0.1667, 0.3552], ["H", 0.3333, 0.5, 0.3552], ["H", 0.5, 0.8333, 0.3552], ["H", 0.6667, 0.6667, 0.3552], ["H", 0.6667, 0.1667, 0.3552], ["H", 0.8333, 0.5, 0.3552], ["H", 0.0, 0.8333, 0.3552], ["H", 1.0, 0.3333, 0.3552], ["Ga", 0.0018, 0.5039, 0.9989], ["Ga", 0.1684, 0.8363, 0.9999], ["Ga", 0.0004, 0.9993, 0.0015], ["Ga", 0.1687, 0.3275, 0.9984], ["Ga", 0.3358, 0.6626, 0.0023], ["Ga", 0.3417, 0.1694, 0.9965], ["Ga", 0.4972, 0.4964, 0.0031], ["Ga", 0.6671, 0.8355, 0.0018], ["Ga", 0.5024, 0.0013, 0.999], ["Ga", 0.6712, 0.3342, 0.0016], ["Ga", 0.8299, 0.6628, 0.9994], ["Ga", 0.8353, 0.168, 0.0033], ["N", 0.1712, 0.6705, 0.0135], ["N", 0.3361, 0.0021, 0.0133], ["N", 0.1704, 0.1633, 0.0132], ["N", 0.3289, 0.4931, 0.0155], ["N", 0.5005, 0.8339, 0.0148], ["N", 0.5029, 0.3332, 0.0149], ["N", 0.6655, 0.6675, 0.0144], ["N", 0.8354, 0.0005, 0.0163], ["N", 0.6683, 0.1658, 0.0151], ["N", 0.837, 0.5028, 0.0149], ["N", 0.9976, 0.8307, 0.0138], ["N", 0.0047, 0.3351, 0.0136], ["Ga", 0.1669, 0.6674, 0.0572], ["Ga", 0.334, 0.001, 0.0567], ["Ga", 0.1681, 0.1668, 0.0568], ["Ga", 0.332, 0.4984, 0.0582], ["Ga", 0.5002, 0.8343, 0.0578], ["Ga", 0.4997, 0.3322, 0.0577], ["Ga", 0.6672, 0.6671, 0.0577], ["Ga", 0.8337, 0.0, 0.0587], ["Ga", 0.6662, 0.1662, 0.058], ["Ga", 0.8341, 0.5007, 0.0576], ["Ga", 0.9993, 0.8326, 0.0573], ["Ga", 0.0017, 0.3345, 0.0572], ["N", 0.0, 0.5, 0.0718], ["N", 0.1667, 0.8333, 0.0718], ["N", 0.0, 0.0, 0.0718], ["N", 0.1667, 0.3333, 0.0718], ["N", 0.3333, 0.6667, 0.0718], ["N", 0.3333, 0.1667, 0.0718], ["N", 0.5, 0.5, 0.0718], ["N", 0.6667, 0.8333, 0.0718], ["N", 0.5, 0.0, 0.0718], ["N", 0.6667, 0.3333, 0.0718], ["N", 0.8333, 0.6667, 0.0718], ["N", 0.8333, 0.1667, 0.0718], ["Ga", 0.0, 0.5, 0.1152], ["Ga", 0.1667, 0.8333, 0.1152], ["Ga", 0.0, 0.0, 0.1152], ["Ga", 0.1667, 0.3333, 0.1152], ["Ga", 0.3333, 0.6667, 0.1152], ["Ga", 0.3333, 0.1667, 0.1152], ["Ga", 0.5, 0.5, 0.1152], ["Ga", 0.6667, 0.8333, 0.1152], ["Ga", 0.5, 0.0, 0.1152], ["Ga", 0.6667, 0.3333, 0.1152], ["Ga", 0.8333, 0.6667, 0.1152], ["Ga", 0.8333, 0.1667, 0.1152], ["N", 0.1667, 0.6667, 0.1294], ["N", 0.3333, 1.0, 0.1294], ["N", 0.1667, 0.1667, 0.1294], ["N", 0.3333, 0.5, 0.1294], ["N", 0.5, 0.8333, 0.1294], ["N", 0.5, 0.3333, 0.1294], ["N", 0.6667, 0.6667, 0.1294], ["N", 0.8333, 1.0, 0.1294], ["N", 0.6667, 0.1667, 0.1294], ["N", 0.8333, 0.5, 0.1294], ["N", 0.0, 0.8333, 0.1294], ["N", 1.0, 0.3333, 0.1294], ["Ga", 0.1667, 0.6667, 0.1729], ["Ga", 0.3333, 1.0, 0.1729], ["Ga", 0.1667, 0.1667, 0.1729], ["Ga", 0.3333, 0.5, 0.1729], ["Ga", 0.5, 0.8333, 0.1729], ["Ga", 0.5, 0.3333, 0.1729], ["Ga", 0.6667, 0.6667, 0.1729], ["Ga", 0.8333, 1.0, 0.1729], ["Ga", 0.6667, 0.1667, 0.1729], ["Ga", 0.8333, 0.5, 0.1729], ["Ga", 0.0, 0.8333, 0.1729], ["Ga", 1.0, 0.3333, 0.1729], ["N", 0.0, 0.5, 0.1871], ["N", 0.1667, 0.8333, 0.1871], ["N", 0.0, 0.0, 0.1871], ["N", 0.1667, 0.3333, 0.1871], ["N", 0.3333, 0.6667, 0.1871], ["N", 0.3333, 0.1667, 0.1871], ["N", 0.5, 0.5, 0.1871], ["N", 0.6667, 0.8333, 0.1871], ["N", 0.5, 0.0, 0.1871], ["N", 0.6667, 0.3333, 0.1871], ["N", 0.8333, 0.6667, 0.1871], ["N", 0.8333, 0.1667, 0.1871], ["Ga", 0.0, 0.5, 0.2305], ["Ga", 0.1667, 0.8333, 0.2305], ["Ga", 0.0, 0.0, 0.2305], ["Ga", 0.1667, 0.3333, 0.2305], ["Ga", 0.3333, 0.6667, 0.2305], ["Ga", 0.3333, 0.1667, 0.2305], ["Ga", 0.5, 0.5, 0.2305], ["Ga", 0.6667, 0.8333, 0.2305], ["Ga", 0.5, 0.0, 0.2305], ["Ga", 0.6667, 0.3333, 0.2305], ["Ga", 0.8333, 0.6667, 0.2305], ["Ga", 0.8333, 0.1667, 0.2305], ["N", 0.1667, 0.6667, 0.2447], ["N", 0.3333, 1.0, 0.2447], ["N", 0.1667, 0.1667, 0.2447], ["N", 0.3333, 0.5, 0.2447], ["N", 0.5, 0.8333, 0.2447], ["N", 0.5, 0.3333, 0.2447], ["N", 0.6667, 0.6667, 0.2447], ["N", 0.8333, 1.0, 0.2447], ["N", 0.6667, 0.1667, 0.2447], ["N", 0.8333, 0.5, 0.2447], ["N", 0.0, 0.8333, 0.2447], ["N", 1.0, 0.3333, 0.2447], ["H", 0.3333, 1.0, 0.2673], ["H", 0.1667, 0.1667, 0.2673], ["H", 0.3333, 0.5, 0.2673], ["H", 0.5, 0.8333, 0.2673], ["H", 0.6667, 0.6667, 0.2673], ["H", 0.6667, 0.1667, 0.2673], ["H", 0.8333, 0.5, 0.2673], ["H", 0.0, 0.8333, 0.2673], ["H", 1.0, 0.3333, 0.2673], ["O", 0.6077, 0.7593, 0.7175], ["O", 0.8338, 0.1958, 0.6628], ["O", 0.2367, 0.8447, 0.8542], ["O", 0.9912, 0.3868, 0.8018], ["O", 0.8387, 0.6617, 0.6605], ["O", 0.0319, 0.884, 0.7792], ["O", 0.3432, 0.9288, 0.7936], ["O", 0.1682, 0.3091, 0.9571], ["O", 0.391, 0.7461, 0.8857], ["Lu", 0.1744, 0.0016, 0.866], ["B", 0.423, 0.4953, 0.816], ["O", 0.9705, 0.9686, 0.6611], ["Lu", 0.2439, 0.2149, 0.9251], ["O", 0.3927, 0.1224, 0.8739], ["O", 0.168, 0.9813, 0.9164], ["B", 0.4611, 0.6021, 0.9499], ["O", 0.9412, 0.2352, 0.8514], ["Lu", 0.6515, 0.4746, 0.9351], ["Lu", 0.0078, 0.3317, 0.6919], ["O", 0.001, 0.5083, 0.6651], ["O", 0.1771, 0.8518, 0.6648], ["O", 0.241, 0.0467, 0.8185], ["B", 0.065, 0.5117, 0.8166], ["Lu", 0.5346, 0.0589, 0.7586], ["Lu", 0.7347, 0.9275, 0.7467], ["O", 0.143, 0.8647, 0.9603], ["O", 0.3362, 0.8463, 0.7158], ["O", 0.8362, 0.3424, 0.715], ["O", 0.4418, 0.571, 0.7901], ["Lu", 0.9441, 0.8199, 0.9306], ["O", 0.1623, 0.6283, 0.8001], ["Lu", 0.8948, 0.712, 0.75], ["O", 0.6427, 0.0208, 0.7206], ["Lu", 0.8621, 0.8736, 0.8075], ["Lu", 0.5596, 0.5924, 0.7474], ["O", 0.7343, 0.608, 0.7167], ["O", 0.2024, 0.2848, 0.7622], ["O", 0.4897, 0.5035, 0.9615], ["Lu", 0.8206, 0.1684, 0.8111], ["O", 0.5183, 0.0075, 0.959], ["O", 0.9712, 0.6838, 0.8983], ["O", 0.0439, 0.5286, 0.846], ["Lu", 0.9451, 0.4379, 0.7568], ["O", 0.1518, 0.3167, 0.6624], ["O", 0.3815, 0.6534, 0.9628], ["Lu", 0.129, 0.135, 0.683], ["O", 0.6642, 0.3246, 0.9014], ["O", 0.0129, 0.5086, 0.9593], ["O", 0.5205, 0.6631, 0.9241], ["Lu", 0.4769, 0.8376, 0.9288], ["O", 0.3698, 0.202, 0.6625], ["B", 0.3387, 0.0517, 0.7999], ["O", 0.4868, 0.4206, 0.8234], ["O", 0.9045, 0.8957, 0.7261], ["Lu", 0.5018, 0.8289, 0.6903], ["O", 0.8052, 0.6521, 0.9587], ["Lu", 0.8558, 0.0591, 0.8837], ["Lu", 0.0594, 0.0693, 0.7521], ["Lu", 0.4762, 0.9844, 0.8642], ["O", 0.5004, 0.008, 0.6643], ["O", 0.3569, 0.4393, 0.728], ["O", 0.7704, 0.9701, 0.8383], ["O", 0.354, 0.3708, 0.8894], ["Lu", 0.3938, 0.7362, 0.7992], ["O", 0.8477, 0.8646, 0.896], ["Lu", 0.1588, 0.3479, 0.8639], ["O", 0.5608, 0.8892, 0.7743], ["O", 0.3349, 0.5103, 0.8369], ["O", 0.3665, 0.1965, 0.9569], ["O", 0.9799, 0.8328, 0.8396], ["Lu", 0.1649, 0.6862, 0.6911], ["O", 0.6986, 0.8882, 0.961], ["Lu", 0.3358, 0.0131, 0.6937], ["O", 0.0107, 0.1655, 0.7143], ["Lu", 0.1683, 0.6776, 0.886], ["O", 0.1374, 0.4405, 0.735], ["O", 0.5845, 0.4256, 0.7606], ["O", 0.8409, 0.1393, 0.961], ["Lu", 0.4712, 0.6027, 0.8787], ["O", 0.7344, 0.747, 0.7738], ["B", 0.2132, 0.9052, 0.9335], ["O", 0.324, 0.6739, 0.6651], ["B", 0.8277, 0.0059, 0.9598], ["O", 0.0896, 0.144, 0.8846], ["B", 0.2282, 0.3903, 0.742], ["O", 0.6838, 0.3349, 0.9617], ["O", 0.4998, 0.4547, 0.6616], ["Lu", 0.0366, 0.3692, 0.9355], ["O", 0.6289, 0.5442, 0.8915], ["Lu", 0.3958, 0.2656, 0.7455], ["O", 0.6252, 0.3299, 0.6637], ["O", 0.8666, 0.2448, 0.907], ["B", 0.4967, 0.3327, 0.6637], ["Lu", 0.818, 0.6757, 0.8681], ["O", 0.9486, 0.995, 0.96], ["O", 0.6546, 0.8349, 0.6603], ["Lu", 0.6701, 0.1745, 0.691], ["Lu", 0.8188, 0.5107, 0.6914], ["O", 0.6518, 0.7276, 0.8451], ["O", 0.8912, 0.0522, 0.782], ["O", 0.9969, 0.6207, 0.7235], ["O", 0.2216, 0.0868, 0.7203], ["Lu", 0.828, 0.3483, 0.8676], ["O", 0.6217, 0.0047, 0.8993], ["O", 0.6634, 0.1784, 0.8417], ["O", 0.433, 0.1672, 0.784], ["O", 0.7268, 0.239, 0.7767], ["O", 0.2842, 0.8483, 0.9213], ["Lu", 0.6741, 0.1786, 0.9321], ["Lu", 0.527, 0.3421, 0.8675], ["Lu", 0.7907, 0.794, 0.6866], ["O", 0.873, 0.5555, 0.7822], ["O", 0.5023, 0.1709, 0.7207], ["O", 0.1503, 0.4736, 0.8973], ["Lu", 0.6698, 0.3907, 0.7987], ["B", 0.6443, 0.8455, 0.8401], ["O", 0.5229, 0.8457, 0.8355], ["Lu", 0.1213, 0.8008, 0.8116], ["O", 0.7434, 0.4683, 0.845]]}, "definitions": "The barrier for holes is the channel's valence edge less the insulator's, and that for electrons is the insulator's conduction edge less the channel's. By our own rule, the glass's valence edge passes over one filled level for every 20 anions, which in oxides usually puts it 0.2 to 0.7 eV under the highest, and with nitrogen can put it further. Its conduction edge passes over up to as many empty levels that are spread over fewer than ten atoms.", "run_times": ["r²SCAN and HSE06 on the channel's crystal (4 atoms): 11 s on 16 vCPUs (Intel Xeon).", "melt, quench and vibrations of the glass with PET-MAD, 6 runs (100 atoms): 1,889 to 2,321 s each on 4 vCPUs (AMD EPYC).", "r²SCAN relaxation of the glass in the DFT code, 6 runs (100 atoms): 210 to 1,220 s each on 16 vCPUs (AMD EPYC, Intel Xeon).", "levels of the glass in the DFT code, once with HSE06 and twice with dielectric-dependent PBE0, 6 runs (100 atoms): 489 to 1,561 s each on 16 vCPUs (Intel Xeon).", "melt and quench of the insulator on the channel with PET-MAD, 10 runs (287 atoms): 916 to 2,690 s each on 16 vCPUs (AMD EPYC, Intel Xeon).", "r²SCAN relaxation of the stack in the DFT code, 10 runs (377 atoms): 403 to 1,045 s each on 16 vCPUs (Intel Xeon)."]}